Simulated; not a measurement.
{"formula": "K2PaNbO6", "space_group": "P4mm", "property": "effective masses", "method": {"name": "r²SCAN without spin–orbit coupling or phonons, as the bare bands' conductivity masses, averaged over each edge's carriers at 300 K", "program": "The DFT code and BoltzTraP2 26.3.1"}, "notes": ["A carrier's mass is the harmonic mean over directions.", "The distance to the next band is the least at one k-point, among the states within 0.1 eV of the edge.", "Values are capped at 50 mₑ. A heavier mass is only rough, and the interpolation's noise can make it far too light.", "In reality an actinide's 5f bands are much changed by spin–orbit coupling and by correlation, which are left out, so the figures for any edge that is made of them are only a rough guide.", "Coordinates of k are in the reciprocal axes of the conventional cell.", "The remaining notes are on the crystal's structure and ground state.", "Few compounds of Pa have been made, so a missing competing phase is likelier than usual.", "Where empty 5f levels set the gap, that in r²SCAN can be far narrower than a hybrid functional's, and we haven't tested it against measurement.", "With spin–orbit coupling a gap in r²SCAN is usually too narrow, so it needn't be nearer the real one than the gap without."], "caution": "Some of these results are doubtful; see the notes after them.", "values": {"electron_mass_mₑ": 4.1, "electron_masses_by_direction_mₑ": {"in the ab plane": 2.8, "along c": 38}, "electron_density_of_states_mass_mₑ": 5.1, "effective_density_of_conduction_states_at_300_K_per_cm3": 2.9e+20, "conduction_bottom_at": "Γ", "distance_to_the_next_conduction_band_eV": 0.07, "hole_mass_mₑ": 2.7, "hole_masses_by_direction_mₑ": {"in the ab plane": 1.8, "along c": "over 50"}, "hole_density_of_states_mass_mₑ": 5.4, "effective_density_of_valence_states_at_300_K_per_cm3": 3.2e+20, "valence_top_at": "Z", "distance_to_the_next_valence_band_eV": 0.21}, "structure": {"cell": {"a": 5.865, "c": 4.332}, "sites": [["K", "2c", 0.5, 0, 0], ["Pa", "1a", 0, 0, 0.4778], ["Nb", "1b", 0.5, 0.5, 0.5361], ["O", "1a", 0, 0, 0.9765], ["O", "1b", 0.5, 0.5, 0.9537], ["O", "4d", 0.2623, 0.2623, 0.4689]], "relaxed_in": "r²SCAN", "starting_structure": "a calculated one from the Alexandria database"}, "ground_state": {"method": "r²SCAN", "program": "dft", "energy_above_hull_meV_per_atom": 9, "magnetic_order": "none"}, "notes_on_the_results": {"notes": ["Holes, whose edge lies at Z: 1.79 mₑ in the ab plane and 360 along c, with a harmonic mean of 2.68. Their density-of-states mass, with all bands and valleys, is 5.44 mₑ. At the edge's own wavevector, the next band lies 0.32 eV lower. Among the states within 0.1 eV of the edge, that vertical distance falls to about 0.21 eV.", "With spin–orbit coupling the conduction bottom is at a point near k = (0.25, 0, 0.5), so the electrons' masses may differ from these."], "on_the_method": {"known_error": "We have no test on bands as narrow as its electrons', whose masses depend strongly on the functional, and whose real carriers often hop as small polarons."}}, "run_times": {"this_property": ["r²SCAN single point with band energies (10 atoms, 72 k-points, bands at 48 k-points): 11 s on 4 vCPUs (Intel Xeon).", "r²SCAN single point with band energies, 4 runs (10 atoms, 72 k-points): from 6 s (bands at 256 k-points) to 11 s (bands at 240 k-points) on 16 vCPUs, summing to 33 s.", "BoltzTraP2, band interpolation and Boltzmann transport (10 atoms, 6 bands, 520 irreducible k-points): 8 s on 4 vCPUs (AMD EPYC).", "Together these used 10 vCPU-minutes."]}}